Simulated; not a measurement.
{"formula": "Mg2SnS4", "space_group": "Pnma", "property": "point defect", "of": {"defect": "Cr on Sn's site"}, "method": {"name": "HSE06 supercell at one k-point, with the atoms held where r²SCAN left them after a search in PBEsol, and corrected for its size", "program": "VASP 6.6.1, with our DFT code for the band gap and the permittivities, and pydefect 0.10.1 for the correction", "known_error": "Twelve levels of V to Ni in five semiconductors, none an oxide or halide, lay 0.2 eV too near the valence band on average and up to 0.75."}, "notes": ["Charges from +2 to −4 were calculated, in a supercell of 56 atoms whose images lie 9.8 Å apart. There, at one mean-value k-point, away from Γ, VASP relaxed 39 defect structures with PBEsol, and then, with r²SCAN, the best at each charge that the defect held. A relaxation stops, often at its first step in the second functional, once it is predicted to gain under 4 meV more in the first or 8 meV in the second, and that gain is counted. One that runs out of steps may have up to 50 meV left. The size correction (after Kumagai and Oba) uses a static permittivity of 9.5 to 10.8 by axis.", "VASP then ran HSE06 on seven of the defect's structures and on the perfect cell, with the atoms held. Those are the states that were stable in r²SCAN or might become so, with any other spin that lay lowest in PBEsol but that neither of the two could hold, and the hybrid hasn't tested any other charge. The valence-band top is the perfect cell's highest level, moved by r²SCAN's step from its k-point to the true top, and the gap of 3.2 eV is HSE06's by our DFT code. These values leave out spin–orbit coupling, which hardly changes the ground state's gap.", "Only the nearest neighbours are listed, so longer bonds may be left out.", "The remaining notes are on the crystal's structure and ground state.", "The gap in r²SCAN is typically 20 to 30% too narrow, by our tests."], "caution": "Some of these results are doubtful; see the notes after them.", "values": {"host_band_gap_eV": 3.24, "stable_charges": [2, 1, 0, -1, -2, -4], "transition_levels": [{"charges": "+2/+1", "above_valence_band_eV": 0.06, "below_conduction_band_eV": 3.18}, {"charges": "+1/0", "above_valence_band_eV": 0.25, "below_conduction_band_eV": 2.99}, {"charges": "0/-1", "above_valence_band_eV": 1.61, "below_conduction_band_eV": 1.63}, {"charges": "-1/-2", "above_valence_band_eV": 2.82, "below_conduction_band_eV": 0.42}, {"charges": "-2/-4", "above_valence_band_eV": 3.15, "below_conduction_band_eV": 0.09}]}, "structure": {"cell": {"a": 13.011, "b": 7.541, "c": 6.242}, "sites": [["Mg", "4a", 0, 0, 0], ["Mg", "4c", 0.2306, 0.25, 0.4987], ["Sn", "4c", 0.41, 0.25, 0.9247], ["S", "4c", 0.0752, 0.25, 0.7511], ["S", "4c", 0.4078, 0.25, 0.3036], ["S", "8d", 0.1683, 0.5041, 0.2428]], "relaxed_in": "r²SCAN", "starting_structure": "a calculated one from the Materials Project"}, "ground_state": {"method": "r²SCAN", "program": "our DFT code", "energy_above_hull_meV_per_atom": 10, "magnetic_order": "none"}, "notes_on_the_results": {"notes": ["As the Fermi level rises through the gap, the defect's charge goes from +2 to +1, then 0, then −1, then −2, then −4. (+2/+1) lies 0.06 eV above the valence-band top and 3.18 eV below the conduction-band bottom. (+1/0) lies 0.25 eV above the valence-band top and 2.99 eV below the conduction-band bottom. (0/−1) lies 1.61 eV above the valence-band top and 1.63 eV below the conduction-band bottom. (−1/−2) lies 2.82 eV above the valence-band top and 0.42 eV below the conduction-band bottom. (−2/−4) lies 3.15 eV above the valence-band top and 0.09 eV below the conduction-band bottom. It takes more than one electron at once (negative U), and there the charge −3 lies 0.17 eV higher.", "Counting from the valence-band top, the study from r²SCAN's energies, in the same gap, has (+2/+1) at 0.49 eV; (+1/0) at 0.69 eV; (0/−1) at 2.01 eV; (−1/−2) at 3.13 eV; (−2/−4) at 3.14 eV.", "At a charge of +2, it has 4 S at 2.03 to 2.12 Å, where Sn had 4 S at 2.37 to 2.41 Å, and lies 0.3 Å off the site. At a charge of +1, with one unpaired electron and 75% of the atoms' spin on one Cr, it has 4 S at 2.13 to 2.16 Å, where Sn had 4 S at 2.37 to 2.41 Å. At a charge of 0, with two unpaired electrons and 87% of the atoms' spin on one Cr, it has 4 S at 2.21 Å, where Sn had 4 S at 2.37 to 2.41 Å. At a charge of −1, with three unpaired electrons and 93% of the atoms' spin on one Cr, it has 4 S at 2.30 Å, where Sn had 4 S at 2.37 to 2.41 Å. At a charge of −2, with four unpaired electrons and 97% of the atoms' spin on one Cr, it has 4 S at 2.35 to 2.40 Å, where Sn had 4 S at 2.37 to 2.41 Å.", "Where Cr has a partly filled d or f shell, its levels are less sure, since its structures and spins come from semilocal functionals, and a hybrid too can misplace such a shell. That near the valence-band top, and at so high a charge, (+2/+1) may not lie in the gap at all, given the error of the correction for the cell's size. That near the conduction-band bottom, and at so high a charge, (−2/−4) may not lie in the gap at all, given the error of the correction for the cell's size.", "The charge +1 is stable by only 0.10 eV, which is within this method's error, so it may not be stable at all. In the study in r²SCAN, the last electron at a charge of −2 and −4 is bound hardly more deeply, if at all, than one that traps itself in the perfect crystal, which gains 0.33 eV with its self-interaction avoided. So it may belong or pass to the host, and those charges may not be stable. HSE06 often makes so wide a gap too narrow, by a few tenths of an eV or, in the widest, by over 2 eV, so levels may lie further from one edge or both than is given, and one just inside the true gap may be missed."]}, "run_times": {"this_property": ["Our DFT code, r²SCAN single point (28 atoms, 18 k-points): 11 s on 4 vCPUs (AMD EPYC).", "Our DFT code, HSE06 single point (28 atoms, 18 k-points): 98 s on 32 vCPUs (Intel Xeon).", "Our DFT code, r²SCAN single point with band energies (28 atoms, 32 k-points, bands at 4 k-points): 16 s on 4 vCPUs (AMD EPYC).", "Our DFT code, r²SCAN DFPT Γ-point phonons, permittivity and Born charges with their ground state (28 atoms, 24 k-points, further k-points of its own for the field's response): 2.8 min on 16 vCPUs (AMD EPYC).", "pydefect, finite-size charge corrections, 45 runs: 2 to 5 s each on 4 vCPUs, summing to 2.1 min.", "Its runs, timed or not, include those on the perfect crystal, and the semilocal search for the defect's structures."]}}